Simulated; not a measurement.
{"formula": "Zr5CoZn4", "space_group": "P4/mmm", "property": "optical response and colour of a metal", "method": {"name": "r²SCAN", "program": "dft", "known_error": "In our tests on 21 metals, its reflectance near 633 nm missed the measured one by 4 percentage points in the median, but by 19 to 28 in copper, TiN and AuAl₂, and in an earlier test by 38 in VN."}, "notes": ["The spectrum is that of independent particles, without local fields or spin–orbit coupling. The free electrons' damping isn't calculated, but taken as 0.1 eV. The transitions between bands are smeared by 0.1 eV, and their lifetimes, which would smooth peaks and dips, are left out.", "A reflectance is a flat surface's at normal incidence, and the colour is that of its mirror reflection in daylight. They and ε are means over polarisations. The film is free-standing and has that mean ε, and the sunlight is AM1.5G. The sphere is far smaller than the wavelength, and a value for a range is a mean over photon energy.", "These are the figures of the magnetic order that is given, and can change much with that order. The plasma energy and colour can be far off if the moments are false.", "The lowest plasmon is taken as the first energy at which ε₁ rises through zero with an ε₂ under 2, or under 5 if that zero is sharp. The strongest peak of energy loss can lie far higher. Over 8 eV ε₁ often grazes zero, so the plasmon can be many eV wide, and another zero could have counted. Its energy hasn't been tested against measurement.", "The remaining notes are on the crystal's structure and ground state.", "r²SCAN puts the magnetic metals Cr, Fe and Co too low in energy beside many of their compounds, so one that has been made can seem unstable, most of all where that element is among its competing phases.", "r²SCAN can give a metal moments that are too large, or that the real one lacks, and can choose the wrong order."], "caution": "The crystal's structure or ground state is in some doubt; see the notes after the results.", "structure": {"cell": {"a": 3.289, "c": 16.639}, "sites": [["Zr", "1a", 0, 0, 0], ["Zr", "2g", 0, 0, 0.2027], ["Zr", "2g", 0, 0, 0.4056], ["Co", "1d", 0.5, 0.5, 0.5], ["Zn", "2h", 0.5, 0.5, 0.1012], ["Zn", "2h", 0.5, 0.5, 0.3044]], "relaxed_in": "r²SCAN", "starting_structure": "a calculated one from the Alexandria database"}, "values": {"unscreened_plasma_energy_of_free_electrons_eV": 2.35, "least_unscreened_plasma_energy_over_polarisations_eV": 1.75, "polarisation_of_plasmon_and_onset": "across c", "lowest_plasmon_eV": 15.15, "interband_onset_eV": null, "reflectance_percent": {"450 nm": 50, "550 nm": 53, "633 nm": 54, "650 nm": 54}, "permittivity_at_633_nm": {"ε1": 5.4, "ε2": 25}, "interband_ε2": {"0.5 eV": 53, "0.75 eV": 42, "1 eV": 31, "1.25 eV": 25, "1.5 eV": 23, "2 eV": 25, "3 eV": 17, "5 eV": 7.3}, "colour_CIELAB": {"L*": 78, "a*": 0, "b*": 3, "C*": 3}, "sunlight_absorbed_by_an_opaque_piece_percent": 46, "daylight_through_a_10_nm_film_percent": 20, "width_of_hyperbolic_range_eV": 0.0, "absorption_of_a_small_sphere_in_water_um2_per_um3": {"400 to 700 nm": 13, "700 to 1350 nm": 4.8}, "mean_interband_ε2_from_800_to_2500_nm": 33}, "ground_state": {"method": "r²SCAN", "program": "dft", "energy_above_hull_meV_per_atom": 10, "magnetic_order": "ferromagnetic", "kind_of_order_is_decided_in_this_method": false}, "notes_on_the_results": {"notes": ["The free electrons' plasma energy is 2.35 eV (2.6 across c and 1.7 along c). The plasmon is given for light polarised across c, where the crystal conducts best. That polarisation's ε₁ first rises through zero at 0.44 eV, but with an ε₂ of 53 that is too damped to count as a plasmon. The lowest zero that is sharp, or has little loss, is the plasmon at 15.15 eV.", "Up to 8 eV, the mean ε₂ of the transitions between bands has a local peak of 8.0 at 7.6 eV. For light polarised across c, the ε₂ of the transitions between bands is already over 1 at 0.3 eV, the lowest energy that is looked at, so no onset is given. A clear window, in which it stays under 1 just above the plasmon, is looked for only where the plasmon lies under 5 eV.", "The absorption of a small sphere of it in water has no strong, clear peak between 0.5 and 5 eV, but rises to 69 μm² per μm³ by 5 eV. The sphere's plasmon needs ε₁ near −3.5 and a small ε₂.", "From 2.39 eV to 2.59 eV, ε₁ is negative for one polarisation and positive for another, and that is the widest of several such stretches. But to count as hyperbolic it has to be larger in size than ε₂ in both, and no such range is 0.05 eV wide. Within that stretch it comes nearest at 2.48 eV, where ε is −0.31 + 19i across c and 1.7 + 18i along c.", "The remaining notes are on the crystal's structure and ground state.", "The magnetic order is undecided, since the lowest states are too close to rank with confidence."]}, "run_times": {"this_property": ["r²SCAN single point with independent-particle optics (10 atoms, 484 k-points, 242-point k-mesh for the optics, 148 bands, k·p interpolation between the k-points, spin-polarised): 2.6 min on 4 vCPUs (AMD EPYC)."]}}